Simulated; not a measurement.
{"formula": "Ni3Rh3Ga", "space_group": "R-3", "property": "band gap", "method": {"name": "HSE06, without phonons or spin–orbit coupling", "program": "dft", "known_error": "In our tests HSE06 closed several narrow gaps, of up to 0.3 eV, and an optical one of 0.75 eV. A zero can also be false where the real crystal has a lower symmetry."}, "notes": ["The remaining notes are on the crystal's structure and ground state.", "r²SCAN can give a metal moments that are too large, or that the real one lacks, and can choose the wrong order."], "structure": {"cell": {"a": 6.871, "c": 12.868}, "sites": [["Ni", "18f", 0.0418, 0.2285, 0.4194], ["Rh", "18f", 0.0466, 0.2483, 0.918], ["Ga", "6c", 0, 0, 0.2516]], "relaxed_in": "r²SCAN", "starting_structure": "a calculated one from the Alexandria database"}, "values": {"band_gap_eV": 0.0}, "ground_state": {"method": "r²SCAN", "program": "dft", "energy_above_hull_meV_per_atom": 95, "band_gap_eV": 0.0, "magnetic_order": "ferromagnetic"}, "notes_on_the_results": {"notes": ["Neither spin has a gap at the Fermi level in HSE06."]}, "run_times": {"this_property": ["HSE06 single point with band energies (14 atoms, 80 k-points, bands at 10 k-points, spin-polarised): 3.0 min on 16 vCPUs (Intel Xeon).", "HSE06 single point (14 atoms, 80 k-points, spin-polarised): 1.9 min on 16 vCPUs (Intel Xeon).", "Together these used 78 vCPU-minutes."]}}